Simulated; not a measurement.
{"formula": "Rh2VSn", "space_group": "I4/mmm", "property": "surface energy and work function", "of": {"face": "(1 1 2)", "termination": "Rh2VSn, with Rh2VSn at 2.26 Å beneath it as cut"}, "method": {"name": "r²SCAN on a slab", "program": "dft", "known_error": "In our r²SCAN tests on four faces of Fe and Ni, work functions were 0.25 to 1.0 eV too low, and Fe's mean surface energy matched measurement; other magnets' are untested."}, "notes": ["Those differ slightly, which adds to the error of any difference between the runs, and can by itself fail a check.", "The slab was started in the crystal's magnetic order, and no other was tried at the face.", "The surface stress is rough: in our test on one face of a metal, it went from 0.8 to 1.9 N/m with the mesh and the thickness.", "The moments are sizes, for each element's outermost atoms, however deep those lie. Each is within a sphere whose radius is about 0.4 of its atom's shortest bond, so a change in that bond at the face changes the value by that alone.", "The cut breaks 14.8 Rh–Sn (2.73 Å), 14.8 Rh–V (2.73 Å), 7.4 Rh–Rh (2.91 Å) and 7.4 V–Sn (2.91 Å) bonds per nm², for the two new faces together.", "The slab is bare and stoichiometric. A learned potential (PET-OMat) chose its cut and starting positions, from which r²SCAN relaxed it. A reconstruction may have been missed, and no other thickness was tried.", "The values leave out spin–orbit coupling.", "The remaining notes are on the crystal's structure and ground state.", "r²SCAN can give a metal moments that are too large, or that the real one lacks, and can choose the wrong order."], "caution": "The crystal's structure or ground state is in some doubt; see the notes after the results.", "values": {"surface_energy_J_per_m2": 1.53, "work_function_eV": 4.47, "tensile_surface_stress_averaged_over_directions_N_per_m": 2.8, "outer_atoms_move_out_from_slab_middle_A": {"Rh": -0.17, "Sn": 0.23, "V": -0.1}, "moment_within_spheres_of_topmost_atoms_μB": {"V": 1.92}, "their_moment_within_spheres_in_the_crystal_μB": {"V": 1.8}}, "structure": {"cell": {"a": 4.121, "c": 7.176}, "sites": [["Rh", "4d", 0, 0.5, 0.25], ["V", "2a", 0, 0, 0], ["Sn", "2b", 0, 0, 0.5]], "relaxed_in": "r²SCAN", "starting_structure": "a measured one from the Crystallography Open Database", "slab": {"atoms": 80, "thickness_A": 11.3, "surface_cell": {"a": 5.83, "b": 18.49, "gamma": 90.0}}}, "ground_state": {"method": "r²SCAN", "program": "dft", "energy_above_hull_meV_per_atom": 0, "magnetic_order": "antiferromagnetic"}, "notes_on_the_results": {"notes": ["The remaining notes are on the crystal's structure and ground state.", "Learned potentials relaxed some other structures of this formula and put them higher, and DFT didn't calculate them, so one may still be lower."]}, "run_times": {"this_property": ["The learned potential PET-OMat, first guess at the structure, which DFT may not use (16 atoms): 8 s on 4 vCPUs (AMD EPYC).", "The learned potential PET-OMat, screening and relaxations of candidate slabs, 3 runs (at most 96 atoms): from 30 s (1 face) to 2.1 min (9 faces) on 16 vCPUs, summing to 3.5 min.", "r²SCAN relaxation in a fixed cell, 4 runs (spin-polarised, cell with vacuum): from 1.8 min (32 atoms, 49 k-points, 5 steps) to 7.9 min (80 atoms, 14 k-points, 6 steps) on 16 vCPUs (AMD EPYC), summing to 21 min.", "r²SCAN single point, 8 runs (spin-polarised): from 34 s (16 atoms, 10×10×10 k-mesh) to 4.8 min (48 atoms, 49 k-points, cell with vacuum) on 16 vCPUs (AMD EPYC), summing to 26 min.", "r²SCAN relaxation in a fixed cell, with its SCF unconverged (32 atoms, 49 k-points, spin-polarised, cell with vacuum, 5 steps): 49 min on 16 vCPUs (AMD EPYC).", "r²SCAN relaxation in a fixed cell (32 atoms, 49 k-points, spin-polarised, cell with vacuum, 9 steps): 75 min on 32 vCPUs (AMD EPYC).", "Together these used 67 vCPU-hours.", "These runs were for 5 cuts of its faces together."]}}